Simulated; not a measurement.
{"formula": "Zr3O3N2", "space_group": "Cm", "property": "effective masses", "method": {"name": "r²SCAN without spin–orbit coupling or phonons, as the bare bands' conductivity masses, averaged over each edge's carriers at 300 K", "program": "The DFT code and BoltzTraP2 26.3.1", "known_error": "In our tests against HSE06 with spin–orbit coupling, r²SCAN's mean masses were 8% off for the electrons of 12 semiconductors and 13% off for the holes of nine, which were mostly too light."}, "notes": ["A carrier's mass is the harmonic mean over directions.", "The distance to the next band is the least at one k-point, among the states within 0.1 eV of the edge.", "Values are capped at 50 mₑ. A heavier mass is only rough, and the interpolation's noise can make it far too light.", "Coordinates of k are in the reciprocal axes of the conventional cell.", "The remaining notes are on the crystal's structure and ground state.", "The gap in r²SCAN is typically 20 to 30% too narrow, by our tests."], "caution": "The crystal's structure or ground state is in some doubt; see the notes after the results.", "structure": {"cell": {"a": 10.695, "b": 4.01, "c": 10.71, "beta": 90.59}, "sites": [["Zr", "2a", 0, 0, 0], ["Zr", "2a", 0.0063, 0, 0.3839], ["Zr", "2a", 0.045, 0, 0.6924], ["Zr", "2a", 0.6716, 0, 0.193], ["Zr", "2a", 0.7194, 0, 0.5], ["Zr", "2a", 0.7266, 0, 0.8834], ["O", "2a", 0.1098, 0, 0.1952], ["O", "2a", 0.171, 0, 0.8634], ["O", "2a", 0.6166, 0, 0.7005], ["O", "2a", 0.8183, 0, 0.3289], ["O", "2a", 0.8206, 0, 0.0631], ["O", "2a", 0.9075, 0, 0.5561], ["N", "2a", 0.1601, 0, 0.5226], ["N", "2a", 0.565, 0, 0.3633], ["N", "2a", 0.5686, 0, 0.0188], ["N", "2a", 0.9092, 0, 0.8292]], "relaxed_in": "r²SCAN", "starting_structure": "a calculated one from the Materials Project"}, "values": {"electron_mass_mₑ": 1.2, "electron_masses_by_direction_mₑ": {"along b": 0.48, "at 19° from a": 2.5, "at 19° from the normal to the ab plane": 10}, "electron_density_of_states_mass_mₑ": 2.2, "effective_density_of_conduction_states_at_300_K_per_cm3": 8.4e+19, "conduction_bottom_at": "zone-boundary point k = (1, 0, −0.5)", "distance_to_the_next_conduction_band_eV": 0.06, "hole_mass_mₑ": 1.5, "hole_masses_by_direction_mₑ": {"along b": 0.65, "at 17° from [10−1]": 2.1, "at 18° from [101]": "over 50"}, "hole_density_of_states_mass_mₑ": 5.1, "effective_density_of_valence_states_at_300_K_per_cm3": 2.9e+20, "valence_top_at": "near k = (1, 0.23, −0.06)", "distance_to_the_next_valence_band_eV": 0.21}, "ground_state": {"method": "r²SCAN", "program": "dft", "energy_above_hull_meV_per_atom": 37, "magnetic_order": "none"}, "notes_on_the_results": {"notes": ["Holes, whose edge lies at a point near k = (1, 0.23, −0.06): 0.65 mₑ along b, 2.10 at 17° from [10−1] and 59 at 18° from [101], with a harmonic mean of 1.48. Their density-of-states mass, with all bands and valleys, is 5.14 mₑ. At the edge's own wavevector, the next band lies 0.48 eV lower. Among the states within 0.1 eV of the edge, that vertical distance falls to about 0.21 eV.", "The remaining notes are on the crystal's structure and ground state.", "Another structure of this formula, one from the Materials Project in space group Cm too but with its atoms arranged differently, lies 34 meV per atom below the crystal."]}, "run_times": {"this_property": ["r²SCAN single point with band energies, 5 runs (16 atoms, 48 k-points): from 11 s (bands at 72 k-points) to 30 s (bands at 320 k-points) on 16 vCPUs (AMD EPYC), summing to 1.7 min.", "r²SCAN single point with band energies (16 atoms, 48 k-points, bands at 1 k-point): 13 s on 4 vCPUs (AMD EPYC).", "BoltzTraP2, band interpolation and Boltzmann transport (16 atoms, 6 bands, 570 irreducible k-points): 6 s on 4 vCPUs (Intel Xeon).", "Together these used 28 vCPU-minutes."]}}